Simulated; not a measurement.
{"formula": "CuCl", "space_group": "F-43m", "property": "the electronic and static permittivities, Born charges and optical vibrations at Γ", "method": {"name": "the dielectric response, starting from the crystal as relaxed in RPBE", "program": "our DFT code", "run_in": "RPBE", "as_run": ["Our DFT code calculated the response to a field and the vibrations at Γ by perturbation theory in RPBE, for the relaxed crystal."], "by_quantity": ["birefringence: RPBE, of the electrons alone, at long wavelengths; in size", "refractive index: RPBE, of the electrons alone, at long wavelengths"], "in_general": "Perturbation theory gives the electronic permittivity and, except in most magnets, the Born charges. Where it can't take the ground state's functional, another stands in. Harmonic vibrations give the ions' part. Against measurements, r²SCAN's electronic permittivity was typically 5% off (HSE06's 2%), at worst 31% high or 66% low, and the top frequency 3%. Across 120 crystals, r²SCAN's static permittivity was typically 4% off below 20, and 21% above. Our DFT code gives the electrons' response and force constants. A repeat uses VASP. Our own scripts take slopes where runs give only forces or Berry phases, impose symmetry and sum rules, find the modes, and apply Gonze and Lee's formulas.", "caveats": ["In our tests r²SCAN's ε∞ was 7% above measurement in GaAs, but 29% in Cu₂O, whose band edge has d states."]}, "notes": ["Our DFT code calculated the response to a field and the vibrations at Γ by perturbation theory in RPBE, for the relaxed crystal."], "caution": "Some of these results are doubtful; see the notes after them.", "values": {"electronic_permittivity": 4.84, "static_permittivity": 12.2, "refractive_index": 2.2, "birefringence": 0, "lowest_optical_vibration_at_Γ_in_cm⁻¹": 98, "highest_vibration_at_Γ_without_the_longitudinal_shift_in_cm⁻¹": 98, "highest_vibration_at_Γ_with_the_longitudinal_shift_in_cm⁻¹": 156}, "structure": {"cell": {"a": 5.542}, "sites": [["Cu", "4a", 0, 0, 0], ["Cl", "4c", 0.25, 0.25, 0.25]], "relaxed_in": "RPBE", "starting_structure": "a measured one from the Crystallography Open Database"}, "notes_on_the_results": {"notes": ["Electronic permittivity ε∞, with the ions held: 4.84. Well below the gap and above the vibrations, the mean gives a refractive index of 2.200. In RPBE, whose gaps are usually too narrow, the least direct gap is only 0.57 eV, so the index and the figures that follow from it may be too large. In our tests r²SCAN's ε∞ was 7% above measurement in GaAs, but 29% in Cu₂O, whose band edge has d states.", "Born charges in e, as means over directions: Cu +1.18, Cl −1.18.", "Static permittivity, with the ions free and the cell held: 12.2. The ions' part comes from the vibration at 98 cm⁻¹, whose kinetic energy is 64% Cl and 36% Cu.", "Optical vibrations at Γ, without the longitudinal shift, in cm⁻¹: 98* (×3). Those marked * are infrared-active. With the field that a long polar wave brings, the highest frequency in any direction is 156 cm⁻¹."], "on_the_method": {"caveats": ["In RPBE, whose gaps are usually too narrow, the least direct gap is only 0.57 eV, so the index and the figures that follow from it may be too large."]}}, "run_times": {"this_calculation": ["Our DFT code, RPBE DFPT Γ-point phonons, permittivity and Born charges with their ground state (2 atoms, 1,024 k-points, 2,048-point k-mesh for the field's response in a reduced basis): 30 s on 4 vCPUs (Intel Xeon)."]}}